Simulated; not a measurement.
{"title": "Selective deposition: binding and first reactions of butanal on amorphous SiO₂ with 4.1 OH per nm²", "notation": "A star marks what is bound to the surface. ·H marks a molecule or ligand that has taken up a hydrogen.", "series": [{"series": "Selective deposition: butanal on each surface", "what_changes": "the surface"}, {"series": "Selective deposition: each inhibitor on amorphous SiO₂ with 4.1 OH per nm²", "what_changes": "the inhibitor"}], "method": {"slab": "The slab was cut from a glass that the learned potential PET-MAD-S 1.6 quenched from the melt, and that r²SCAN+rVV10 relaxed to zero stress. Its lower part is held, and the cut bonds there are capped with H or OH. That potential chose which silanols to condense, and annealed the top, and r²SCAN+rVV10 then chose among several forms. For this record DFT relaxed all but the 34 held atoms of the slab's 101 (Si₂₉H₁₂O₆₀), in a periodic cell of 12.05 by 12.04 Å at 91° (1.45 nm²) that is 30 Å high.", "dft": "Plane-wave PAW DFT in our DFT code, with a cutoff of 540 eV (around which the plane waves fade out), the Γ point alone, Gaussian smearing of 0.01 eV and a dipole correction. Each gas is one molecule in a box, at the same cutoff. Structures were converged on r²SCAN+rVV10's own forces, to 0.03 eV/Å unless a doubt says otherwise, by our optimiser, in which a learned potential only chooses the next point. Each energy is then a single point with a search for lower electronic states, magnetic ones included. The values in HSE06-D3(BJ), optB88-vdW, rev-vdW-DF2 and ωB97M-V are such single points on r²SCAN+rVV10's structures, and not those methods' own minima or saddles. VASP 6.6.1 repeated r²SCAN+rVV10's single points, with its own PAW datasets and a cutoff of 600 eV.", "search_for_poses": "Poses of the whole molecule were proposed by the learned potential PET-MAD-S 1.6.0 and another learned potential, from 240 starts and by brief heating. DFT relaxed 6 of the lowest. The bound state is the lowest that stayed whole, of those and of the reactions' own starts, and a lower one may exist.", "search_for_reactions": "The sorts of reaction were chosen by rule, from the molecule's groups and the face's sites. Each was searched with the potential PET-MAD (PET-MAD-S 1.6, learned from r²SCAN without spin), with D3(BJ) added, from many docked starts at a few sites of each kind and from the lowest poses, by climbing from half-made bonds and by driving them. A second search with a learned potential proposed further paths. DFT followed the likeliest paths of the likeliest sorts, going by their tops and by how firmly their products are held. A product is its own path's, and a lower one may lie at another site. A saddle has a negative curvature in DFT, and was followed down on both sides. No barrier was searched for between the gas, the bound state and a path's own start. A lower path, or another reaction altogether, may exist.", "warnings": "The optimiser's points go through the program's interface for dynamics, which can warn of a trajectory's energy whenever the search jumps to an unrelated structure. A real change of electronic state at a given structure shows against its single point, and is then listed as a doubt.", "states": "All of these are r²SCAN+rVV10's, unless a key names another method. An atom's number is its place in the cell, and a bonded neighbour is any atom within about 1.3 times the sum of the covalent radii, which at a saddle can be a mere contact. Energies count from the surface before the step, with any arriving gas far away. An imaginary wavenumber is from DFT's curvature along a direction that the optimiser's model gave, so its size is a lower limit. A slab's gap and edges are those of the whole thin slab at its k-points, surface states and underside included, so they aren't the material's own. Where a molecule has no bound empty level, its LUMO is a state of its box. The dipole is the whole cell's, and is positive where its positive end is on top. Lists of vibrations hold the other atoms still, and so can give a smaller imaginary one. Positions are those of the molecule and the atoms that hold it, with the vacuum along +z."}, "known_errors": ["This method's transition states missed our check against measurements: r²SCAN+rVV10 put 18 of 19, mostly of small molecules on silicon and metals, lower against the gas than experiments do, and was off by 0.38 eV on average (76% of their mean size, or 3.7 decades in a rate at 250 °C), and rev-vdW-DF2 by 0.30 eV (59%). A second check judged r²SCAN+rVV10's mean errors by pass marks that we fixed beforehand. Its measurements are mostly of small molecules, and its desorptions mostly of weakly bound ones, near 200 K. The 55 free-energy barriers to desorption from metals were 22% off, mostly too high, which passes, but is no better than guessing one value for all (rev-vdW-DF2 was 30% off, mostly too low, and misses). Without Au and Ag r²SCAN+rVV10's error is 32%, which would miss. The 31 on bare oxides and graphite were 18% off, which passes (rev-vdW-DF2 was 29% off, and misses). The 20 prefactors of desorption were 1.5 decades off, mostly too high, which only just passes, but is no better than guessing one value for all. The 16 free-energy barriers to a first reaction on metals were 26% off, mostly too low, which misses (rev-vdW-DF2 was 26% off, mostly too low, and misses). The 14 free-energy barriers to a layer's decomposition on metals were 51% off, mostly too high, which misses, and is no better than guessing one value for all (rev-vdW-DF2 was 50% off, and misses). The worst was four times too high, in a perfect layer that left its fragments no free site, and 3 more layers gave no value. The 10 chances that a precursor reacts at a collision were 4.2 decades off, too high in 8, which misses, and is no better than guessing one value for all (rev-vdW-DF2 was 4.0 decades off, too high in 8, and misses). About half of those references are our estimates from the dose that saturates a face, whereas the calculation is for its best site. The 12 chances that H₂ or CH₄ reacts at a collision with a metal were 1.6 decades off, too high in 12, which passes (rev-vdW-DF2 was 1.0 decades off, too high in 10, and passes). The 43 full layers' densities were 27% off, which misses. On metals the outcome was right for 42 of 43 molecules that react on heating, and 18 of 27 that leave whole, which misses. Another 5 of its slowest cases hadn't ended. No rate was checked for a precursor of Mo, Ru or Hf, on a native oxide, or for any precursor on a layer.", "In r²SCAN+rVV10, 39 bound states moved by 0.02 eV on average (1% of the binding), and by 0.2 eV at most. The tops of 34 fastest reactions moved by 0.11 eV (11% of the barrier): four were lower by 0.1 to 0.5 eV, and three were higher, the worst by 0.8 and 1.2 eV. Once a slower reaction's top fell by 0.5 eV, which made it the fastest. Both searches share their potentials and their rules for sites, so they can miss the same path.", "Outside the rates, energies are electronic ones, extrapolated to no smearing, with no zero-point, thermal or entropy terms and no spin–orbit coupling. They hold for this slab and coverage, and the slab's size wasn't varied for this case.", "The face is one ideal slab, without steps, defects or impurities other than any that its description names, and it carries one such molecule in each cell.", "These are calculated steps on ideal slabs, and no forecast of whether or where a film grows, even where the methods agree. A rule that we built on such steps called 22 of 50 published cases of selective deposition rightly (44%), where always saying “no selectivity” gets 25.", "The SiO₂ slab isn't in its lowest form. The values here count from the slab as it was prepared, unless they say otherwise."], "doubts": ["This is one patch of 1.5 nm² of one glass, whose sites differ from each other and from other patches'. It has strained small rings, and hollows about 5 Å deep."], "binding": {"value": {"quantity": "adsorption energy, which is negative where it binds. With its sign turned it's the barrier to desorption, if none lies in the way of adsorption", "eV": {"r²SCAN+rVV10": -1.19, "HSE06-D3(BJ)": -1.23, "optB88-vdW": -1.36, "rev-vdW-DF2": -1.14, "ωB97M-V": -1.19, "r²SCAN+rVV10 in VASP": -1.2}, "agreement": "The slab's 5 methods with dispersion agree on the sign, and span 0.22 eV, or 18% of r²SCAN+rVV10's value."}, "relaxed_poses_above_the_lowest_in_r²SCAN+rVV10_eV": "0.00 (it reacted), 0.02 (it reacted), 0.38, 0.38, 0.38, 0.47. These are the relaxations' own energies, before any search for a lower magnetic state.", "held_by": "2 hydrogen bonds between its O and the face's H", "shortest_distances_Å": {"its O to the face's H": 1.8}, "states": {"the surface alone": {"bonded_neighbours_Å": {"H93": "O92 0.96", "H101": "O100 0.96"}, "bader_charges_e": {"H93": 0.61, "H101": 0.62}, "gap_eV": {"r²SCAN+rVV10": 6.22, "HSE06-D3(BJ)": 7.34}, "band_edges_from_the_vacuum_eV": {"r²SCAN+rVV10": {"highest_filled": -8.15, "lowest_empty": -1.93}, "HSE06-D3(BJ)": {"highest_filled": -9.09, "lowest_empty": -1.75}}, "dipole_e_Å": -0.49}, "the free molecule": {"bonded_neighbours_Å": {"O106": "C105 1.20"}, "bader_charges_e": {"O106": -1.17}, "homo_lumo_gap_eV": {"r²SCAN+rVV10": 4.53, "HSE06-D3(BJ)": 5.95}}, "the bound molecule": {"bonded_neighbours_Å": {"H93": "O92 0.98", "H101": "O100 0.97", "O106": "C105 1.22"}, "bader_charges_e": {"H93": 0.64, "H101": 0.66, "O106": -1.21, "sum over the atoms from the gas": 0.05}, "gap_eV": {"r²SCAN+rVV10": 4.77, "HSE06-D3(BJ)": 6.18}, "dipole_e_Å": -0.65}}, "vibrations": {"method": "r²SCAN+rVV10, harmonic, with imaginary wavenumbers written as negative", "moving_atoms": "C4H10O", "zero_point_energy_less_the_reactants_eV": 0.07, "wavenumbers_per_cm": [3456, 3386, 3111, 3090, 3061, 3030, 3016, 3003, 2973, 2927, 1718, 1493, 1486, 1476, 1429, 1403, 1399, 1378, 1323, 1295, 1249, 1147, 1136, 1056, 997, 976, 965, 952, 866, 792, 719, 662, 648, 599, 359, 262, 242, 217, 138, 121, 105, 80, 61, 57, 21]}, "positions_Å": "O92 11.28 0.83 15.76; H93 11.72 1.69 15.91; O100 11.16 5.25 15.82; H101 11.88 4.60 15.86; C102 16.46 5.51 15.34; C103 15.20 4.78 15.76; C104 15.24 3.31 15.39; C105 13.97 2.56 15.54; O106 12.89 3.05 15.83; H107 16.43 6.56 15.63; H108 16.60 5.46 14.26; H109 17.34 5.07 15.82; H110 15.04 4.86 16.84; H111 14.33 5.24 15.30; H112 16.02 2.76 15.94; H113 15.53 3.17 14.33; H114 14.03 1.47 15.37"}, "reactions": [{"sort": "addition of the face's O–H across its C=O bond", "equation": "O–H* + butanal → O–(butanal·H)*", "reacting_bonds": {"where_the_path's_search_began": "at an OH bonded to one Si, with the proton of a neighbour, an OH bonded to one Si", "bonds_to_form": ["H97–O106", "C105–O98"], "bonds_to_break": ["O96–H97"], "pairs_that_the_search_drew_together": ["H99–O96"], "bonds_free_to_break_or_stay": ["O98–H99"]}, "outcome": "One saddle was found on the path.", "values": [{"quantity": "barrier, from the bound molecule to the highest saddle", "eV": {"r²SCAN+rVV10": 1.19, "HSE06-D3(BJ)": 1.35, "optB88-vdW": 1.25, "rev-vdW-DF2": 1.15, "ωB97M-V": 1.41, "r²SCAN+rVV10 in VASP": 1.19}, "agreement": "The slab's 5 methods with dispersion span 0.26 eV, or 22% of r²SCAN+rVV10's value."}, {"quantity": "energy of the highest saddle, from the reactants apart", "eV": {"r²SCAN+rVV10": 0.0, "HSE06-D3(BJ)": 0.12, "optB88-vdW": -0.12, "rev-vdW-DF2": 0.01, "ωB97M-V": 0.22, "r²SCAN+rVV10 in VASP": -0.02}, "agreement": "The slab's 5 methods with dispersion disagree on the sign, and span 0.34 eV."}, {"quantity": "reaction energy with all the products on the surface, from the reactants apart", "eV": {"r²SCAN+rVV10": -0.78, "HSE06-D3(BJ)": -0.81, "optB88-vdW": -0.81, "rev-vdW-DF2": -0.68, "ωB97M-V": -0.76, "r²SCAN+rVV10 in VASP": -0.79}, "agreement": "The slab's 5 methods with dispersion agree on the sign, and span 0.13 eV, or 17% of r²SCAN+rVV10's value."}], "states": [{"state": "the path's start", "is": "a minimum", "energy_eV": -0.72, "lengths_Å": {"H97–O106": 1.6, "C105–O98": 3.62, "O96–H97": 1.01, "H99–O96": 1.67, "O98–H99": 0.98}, "bonded_neighbours_Å": {"O96": "H97 1.01, Si72 1.63", "H97": "O96 1.01", "O98": "H99 0.98, Si74 1.59", "H99": "O98 0.98", "C105": "H114 1.11, O106 1.22, C104 1.48", "O106": "C105 1.22"}, "bader_charges_e": {"O96": -1.5, "H97": 0.65, "O98": -1.49, "H99": 0.65, "C105": 1.03, "O106": -1.18, "sum over the atoms from the gas": 0.06}, "gap_eV": {"r²SCAN+rVV10": 4.72, "HSE06-D3(BJ)": 6.13}, "dipole_e_Å": -0.53}, {"state": "the saddle", "is": "a saddle", "energy_eV": 0.0, "lengths_Å": {"H97–O106": 1.02, "C105–O98": 2.07, "O96–H97": 1.63, "H99–O96": 1.31, "O98–H99": 1.12}, "angles_deg": {"O96–H97–O106": 145, "H99–O98–C105": 85}, "imaginary_wavenumber_per_cm": 307, "bonded_neighbours_Å": {"O96": "Si72 1.60", "H97": "O106 1.02", "O98": "H99 1.12, Si74 1.61", "H99": "O98 1.12", "C105": "H114 1.09, O106 1.28, C104 1.47", "O106": "H97 1.02, C105 1.28"}, "bader_charges_e": {"O96": -1.54, "H97": 0.65, "O98": -1.43, "H99": 0.66, "C105": 0.9, "O106": -1.19, "sum over the atoms from the gas": 0.07}, "gap_eV": {"r²SCAN+rVV10": 4.97, "HSE06-D3(BJ)": 6.28}, "dipole_e_Å": -0.29}, {"state": "the path's end", "is": "a minimum", "energy_eV": -0.78, "lengths_Å": {"H97–O106": 0.97, "C105–O98": 1.5, "O96–H97": 2.84, "H99–O96": 0.99, "O98–H99": 1.63}, "bonded_neighbours_Å": {"O96": "H99 0.99, Si72 1.61", "H97": "O106 0.97", "O98": "C105 1.50, Si74 1.63", "H99": "O96 0.99", "C105": "H114 1.10, O106 1.37, O98 1.50, C104 1.51", "O106": "H97 0.97, C105 1.37"}, "bader_charges_e": {"O96": -1.51, "H97": 0.62, "O98": -1.38, "H99": 0.66, "C105": 0.99, "O106": -1.18, "sum over the atoms from the gas": -0.03}, "gap_eV": {"r²SCAN+rVV10": 5.75, "HSE06-D3(BJ)": 6.78}, "dipole_e_Å": -0.62}], "vibrations_at_its_top": {"method": "r²SCAN+rVV10, harmonic, with imaginary wavenumbers written as negative", "moving_atoms": "C4H10O3", "zero_point_energy_less_the_reactants_eV": 0.01, "wavenumbers_per_cm": [3120, 3104, 3097, 3093, 3069, 3051, 3032, 3017, 2807, 1596, 1503, 1499, 1494, 1483, 1476, 1469, 1413, 1409, 1357, 1332, 1310, 1270, 1243, 1165, 1140, 1119, 1069, 1047, 994, 899, 887, 850, 826, 762, 748, 522, 484, 397, 373, 315, 305, 280, 249, 171, 155, 139, 95, 61, 47, 28, -279]}, "positions_Å": {"the saddle": "Si72 8.24 6.42 14.74; Si74 7.43 1.89 14.82; O96 8.32 5.15 15.71; H97 7.13 5.36 16.79; O98 7.43 2.94 16.05; H99 7.94 3.91 15.81; C102 2.82 4.21 15.73; C103 3.40 3.87 17.09; C104 4.78 3.17 17.03; C105 5.79 4.11 16.50; O106 6.37 4.90 17.31; H107 1.80 4.58 15.83; H108 2.79 3.33 15.08; H109 3.40 4.98 15.21; H110 3.47 4.76 17.72; H111 2.73 3.17 17.61; H112 4.72 2.30 16.37; H113 5.09 2.86 18.02; H114 5.78 4.37 15.44", "the path's end": "Si72 8.37 6.12 14.66; Si74 7.34 1.88 14.84; O96 8.78 4.71 15.32; H97 6.36 5.46 16.62; O98 7.11 2.87 16.11; H99 8.13 4.09 15.74; C102 2.77 3.57 15.74; C103 3.44 3.34 17.10; C104 4.83 2.71 16.99; C105 5.83 3.62 16.32; O106 6.10 4.69 17.14; H107 1.74 3.92 15.87; H108 2.74 2.65 15.16; H109 3.29 4.32 15.15; H110 3.51 4.28 17.65; H111 2.82 2.68 17.70; H112 4.77 1.77 16.43; H113 5.23 2.48 17.98; H114 5.51 3.95 15.32"}}, {"sort": "a reaction in which the face's O–Si bond parts", "equation": "butanal → C₄H₈O*, with new covalent bonds", "reacting_bonds": {"where_the_path's_search_began": "as in a pose that reacted while it was relaxed", "bonds_to_form": ["C105–O66", "O106–Si71"], "bonds_to_break": ["O66–Si71"]}, "outcome": "One saddle was found on the path.", "values": [{"quantity": "barrier, from the bound molecule to the highest saddle", "eV": {"r²SCAN+rVV10": 1.85, "HSE06-D3(BJ)": 2.03, "optB88-vdW": 1.96, "rev-vdW-DF2": 1.86, "ωB97M-V": 1.96, "r²SCAN+rVV10 in VASP": 1.87}, "agreement": "The slab's 5 methods with dispersion span 0.18 eV, or 10% of r²SCAN+rVV10's value."}, {"quantity": "energy of the highest saddle, from the reactants apart", "eV": {"r²SCAN+rVV10": 0.66, "HSE06-D3(BJ)": 0.79, "optB88-vdW": 0.6, "rev-vdW-DF2": 0.72, "ωB97M-V": 0.77, "r²SCAN+rVV10 in VASP": 0.66}, "agreement": "The slab's 5 methods with dispersion agree on the sign, and span 0.19 eV, or 29% of r²SCAN+rVV10's value."}, {"quantity": "reaction energy with all the products on the surface, from the reactants apart", "eV": {"r²SCAN+rVV10": -1.54, "HSE06-D3(BJ)": -1.58, "optB88-vdW": -1.51, "rev-vdW-DF2": -1.38, "ωB97M-V": -1.54, "r²SCAN+rVV10 in VASP": -1.57}, "agreement": "The slab's 5 methods with dispersion agree on the sign, and span 0.20 eV, or 13% of r²SCAN+rVV10's value."}], "notes": ["Where two minima follow each other on the path, the saddle between them wasn't located. They can differ in conformation or in bonding."], "states": [{"state": "the saddle", "is": "a saddle", "energy_eV": 0.66, "lengths_Å": {"C105–O66": 1.87, "O106–Si71": 1.84, "O66–Si71": 1.91}, "angles_deg": {"Si71–O66–C105": 82, "O66–Si71–O106": 74}, "imaginary_wavenumber_per_cm": 203, "bonded_neighbours_Å": {"O66": "Si57 1.67, Si71 1.91", "Si71": "O65 1.64, O78 1.64, O92 1.66, O106 1.84, O66 1.91", "C105": "H114 1.10, O106 1.30, C104 1.46", "O106": "C105 1.30, Si71 1.84"}, "bader_charges_e": {"O66": -1.48, "Si71": 3.34, "C105": 0.89, "O106": -1.37, "sum over the atoms from the gas": -0.16}, "gap_eV": {"r²SCAN+rVV10": 5.22, "HSE06-D3(BJ)": 6.55}, "dipole_e_Å": -0.04}, {"state": "the path's end", "is": "a minimum", "energy_eV": -1.54, "lengths_Å": {"C105–O66": 1.4, "O106–Si71": 1.64, "O66–Si71": 3.54}, "bonded_neighbours_Å": {"O66": "C105 1.40, Si57 1.63", "Si71": "O78 1.60, O65 1.60, O92 1.63, O106 1.64", "C105": "H114 1.10, O66 1.40, O106 1.43, C104 1.51", "O106": "C105 1.43, Si71 1.64"}, "bader_charges_e": {"O66": -1.43, "Si71": 3.35, "C105": 1.05, "O106": -1.41, "sum over the atoms from the gas": -0.22}, "gap_eV": {"r²SCAN+rVV10": 6.37, "HSE06-D3(BJ)": 7.36}, "dipole_e_Å": -0.15}]}], "rates": {"about": "Rates are by transition-state theory, from each named method's energies on r²SCAN+rVV10's structures, with a value for each temperature. The spread is the range of the methods' logarithms. rev-vdW-DF2 and optB88-vdW are close kin, so their agreement shows little. Gases are ideal, with their translation, rigid rotation, symmetry number and spin. Calculated vibrations are r²SCAN+rVV10's harmonic ones, of the whole molecule and of the surface's light atoms that it engages. A small imaginary one counts as real, and any under 50 cm⁻¹ is raised to that. Estimated vibrations come from a rule of ours, which turns a gas's rigid motions into soft vibrations and is fitted to calculated ones, so their prefactors are only typical ones. On 919 calculated states, most of them outside that fit, it misses the free energy's thermal part by 12% on average (about 13-fold in a rate at 280 °C), and by far more with bulky ligands, so it's shifted to match a like calculated state where there is one. Every site is taken to cover 0.2 nm², to match the calculated one, to ignore its neighbours and to trap each molecule that strikes it while it's empty. Desorption follows from that by detailed balance. “At once” marks a constant over kT/h, about 10¹³ s⁻¹, where this theory fails and no spread is given. A reaction's rate is how fast an unreacted site is converted for good, if that were its only reaction. A product can fall back until its by-product leaves, or until a further step uses it up, which is assumed to take a second. Only the time that a site spends unreacted is counted, so a rate can exceed that step's. The rate includes the wait for a molecule, so it can't exceed the collisions, and methods that all reach that limit may still differ on the barrier. Tunnelling, other conformers and a weakly bound molecule's free gliding are left out, so the spread isn't the whole error. These are single steps on an ideal face, and not rates of growth.", "celsius": [150, 250, 350, 450], "gas_pressure_Pa": 10, "log10_collisions_with_a_site_per_second": [4.5, 4.4, 4.4, 4.4], "the_whole_molecule": {"vibrations": "calculated", "entropy_of_adsorption_J_per_mol_K_at_250_C_and_1_bar": -187, "desorption": {"log10_prefactor_per_second_at_250_C": 18.0, "arrhenius_activation_energy_eV_at_250_C": {"r²SCAN+rVV10": 1.08, "rev-vdW-DF2": 1.03, "optB88-vdW": 1.25, "HSE06-D3(BJ)": 1.12, "ωB97M-V": 1.08}, "log10_rate_constant_per_second": {"r²SCAN+rVV10": [5.1, 7.6, 9.2, 10.4], "rev-vdW-DF2": [5.7, 8.1, 9.6, 10.8], "optB88-vdW": [3.0, 5.9, 7.8, 9.2], "HSE06-D3(BJ)": [4.6, 7.2, 8.9, 10.1], "ωB97M-V": [5.1, 7.6, 9.2, 10.4], "spread": [2.7, 2.2, 1.8, 1.6]}}, "log10_share_of_sites_taken_if_it_did_not_react": {"r²SCAN+rVV10": [-0.7, -3.2, -4.9, -6.1], "rev-vdW-DF2": [-1.2, -3.6, -5.2, -6.4], "optB88-vdW": [0.0, -1.5, -3.4, -4.8], "HSE06-D3(BJ)": [-0.4, -2.7, -4.5, -5.8], "ωB97M-V": [-0.7, -3.1, -4.8, -6.0], "spread": [1.2, 2.1, 1.8, 1.6]}}, "reactions": [{"equation": "O–H* + butanal → O–(butanal·H)*", "note": "By r²SCAN+rVV10 at 150 °C its product mostly falls back, so its rate rests on the assumed further step, and would be higher if that is quicker.", "vibrations": "calculated", "over_its_transition_state_from_the_bound_molecule": {"log10_prefactor_per_second_at_250_C": 12.4, "arrhenius_activation_energy_eV_at_250_C": {"r²SCAN+rVV10": 1.12, "rev-vdW-DF2": 1.09, "optB88-vdW": 1.18, "HSE06-D3(BJ)": 1.29, "ωB97M-V": 1.35}, "log10_rate_constant_per_second": {"r²SCAN+rVV10": [-1.0, 1.5, 3.3, 4.5], "rev-vdW-DF2": [-0.6, 1.9, 3.6, 4.8], "optB88-vdW": [-1.7, 1.0, 2.8, 4.1], "HSE06-D3(BJ)": [-2.9, 0.0, 2.0, 3.4], "ωB97M-V": [-3.7, -0.6, 1.5, 3.0], "spread": [3.1, 2.5, 2.1, 1.8]}}, "log10_reverse_rate_constant_per_second": {"r²SCAN+rVV10": [5.2, 6.7, 7.7, 8.5], "rev-vdW-DF2": [6.2, 7.6, 8.5, 9.1], "optB88-vdW": [6.3, 7.6, 8.5, 9.1], "HSE06-D3(BJ)": [3.4, 5.3, 6.6, 7.5], "ωB97M-V": [2.8, 4.8, 6.1, 7.1], "spread": [3.5, 2.8, 2.4, 2.0]}, "log10_rate_of_first_reaching_its_product_per_site_per_second": {"r²SCAN+rVV10": [-1.7, -1.6, -1.6, -1.5], "rev-vdW-DF2": [-1.8, -1.7, -1.6, -1.6], "optB88-vdW": [-1.7, -0.5, -0.6, -0.7], "HSE06-D3(BJ)": [-3.3, -2.7, -2.5, -2.3], "ωB97M-V": [-4.4, -3.8, -3.4, -3.1], "spread": [2.7, 3.3, 2.8, 2.4]}, "log10_rate_per_site_per_second_if_it_were_the_only_reaction": {"r²SCAN+rVV10": [-6.9, -8.3, -9.3, -10.0], "rev-vdW-DF2": [-8.0, -9.3, -10.1, -10.7], "optB88-vdW": [-8.0, -8.1, -9.1, -9.8], "HSE06-D3(BJ)": [-6.7, -8.0, -9.1, -9.8], "ωB97M-V": [-7.2, -8.6, -9.5, -10.2], "spread": [1.3, 1.3, 1.0, 0.9]}}, {"equation": "butanal → C₄H₈O*, with new covalent bonds", "vibrations": "calculated and estimated", "over_its_transition_state_from_the_bound_molecule": {"log10_prefactor_per_second_at_250_C": 12.0, "arrhenius_activation_energy_eV_at_250_C": {"r²SCAN+rVV10": 1.88, "rev-vdW-DF2": 1.89, "optB88-vdW": 1.99, "HSE06-D3(BJ)": 2.06, "ωB97M-V": 1.99}, "log10_rate_constant_per_second": {"r²SCAN+rVV10": [-10.3, -6.1, -3.2, -1.1], "rev-vdW-DF2": [-10.5, -6.2, -3.3, -1.2], "optB88-vdW": [-11.7, -7.1, -4.1, -1.8], "HSE06-D3(BJ)": [-12.5, -7.8, -4.6, -2.3], "ωB97M-V": [-11.7, -7.2, -4.1, -1.9], "spread": [2.2, 1.7, 1.4, 1.2]}}, "log10_reverse_rate_constant_per_second": {"r²SCAN+rVV10": [-13.2, -8.2, -4.8, -2.4], "rev-vdW-DF2": [-12.0, -7.3, -4.1, -1.7], "optB88-vdW": [-12.0, -7.3, -4.1, -1.8], "HSE06-D3(BJ)": [-15.2, -9.9, -6.3, -3.6], "ωB97M-V": [-14.5, -9.3, -5.8, -3.2], "spread": [3.2, 2.6, 2.2, 1.9]}, "log10_chance_that_a_colliding_molecule_reacts_before_it_leaves": {"r²SCAN+rVV10": [-15.4, -13.7, -12.4, -11.5], "rev-vdW-DF2": [-16.2, -14.3, -12.9, -11.9], "optB88-vdW": [-14.7, -13.0, -11.9, -11.1], "HSE06-D3(BJ)": [-17.1, -15.0, -13.5, -12.4], "ωB97M-V": [-16.8, -14.8, -13.3, -12.3], "spread": [2.4, 2.0, 1.6, 1.3]}, "log10_rate_per_site_per_second_if_it_were_the_only_reaction": {"r²SCAN+rVV10": [-11.1, -9.2, -8.0, -7.1], "rev-vdW-DF2": [-11.8, -9.8, -8.5, -7.6], "optB88-vdW": [-11.7, -8.6, -7.5, -6.7], "HSE06-D3(BJ)": [-12.8, -10.5, -9.1, -8.1], "ωB97M-V": [-12.4, -10.3, -8.9, -7.9], "spread": [1.7, 1.9, 1.6, 1.4]}}]}, "run_times": ["relaxations with a learned potential, and not DFT, 2 runs (114 atoms): 2 to 35 s each on one shared H100.", "anneals by molecular dynamics, and relaxations with a learned potential, and not DFT, 3 runs (114 atoms): 12 to 63 s each on one shared H100.", "search for poses with the learned potential PET-MAD-S 1.6.0 and D3 (114 atoms): 1,300 s on 16 vCPUs (AMD EPYC).", "r²SCAN+rVV10 relaxation in our DFT code, with the learned potential PET-MAD choosing the steps, 10 runs (101 to 114 atoms): 36 to 122 s each on 16 vCPUs (AMD EPYC).", "r²SCAN+rVV10 single point in our DFT code, with a search for lower electronic states, 12 runs (101 to 114 atoms): 41 to 116 s each on 16 vCPUs (AMD EPYC, Intel Xeon).", "r²SCAN+rVV10 relaxation of a molecule in our DFT code, with the learned potential PET-MAD choosing the steps (13 atoms): 31 s on 8 vCPUs (AMD EPYC).", "r²SCAN+rVV10 single point of a molecule in our DFT code, with a search for lower electronic states (13 atoms): 35 s on 8 vCPUs (AMD EPYC).", "search for the step's paths with the learned potential PET-MAD and D3(BJ) (114 atoms): 3,579 s on 16 vCPUs (AMD EPYC).", "first guesses at the step's saddles with the learned potential PET-MAD and D3(BJ) (114 atoms): 344 s on 16 vCPUs (Intel Xeon).", "searches for saddles and their ends with a learned potential, and not DFT, 3 runs (114 atoms): 52 to 128 s each on one shared H100.", "checks of the proposed structures with the learned potential PET-MAD and D3(BJ) (114 atoms): 233 s on 8 vCPUs (AMD EPYC).", "r²SCAN+rVV10 search for saddles and their ends in our DFT code, with the learned potential PET-MAD choosing the steps, 2 runs (114 atoms): 1,084 to 1,237 s each on 16 vCPUs (AMD EPYC).", "rev-vdW-DF2 single point of a molecule in our DFT code, with a search for lower electronic states (13 atoms): 27 s on 8 vCPUs (AMD EPYC).", "optB88-vdW single point of a molecule in our DFT code, with a search for lower electronic states (13 atoms): 20 s on 8 vCPUs (AMD EPYC).", "HSE06-D3(BJ) single point of a molecule in our DFT code, with a search for lower electronic states (13 atoms): 37 s on 8 vCPUs (AMD EPYC).", "ωB97M-V single point of a molecule in our DFT code, with a search for lower electronic states (13 atoms): 95 s on 8 vCPUs (AMD EPYC).", "rev-vdW-DF2 single point in our DFT code, with a search for lower electronic states, 2 runs (101 to 114 atoms): 30 to 65 s each on 16 vCPUs (AMD EPYC).", "optB88-vdW single point in our DFT code, with a search for lower electronic states, 2 runs (101 to 114 atoms): 28 to 49 s each on 16 vCPUs (AMD EPYC).", "HSE06-D3(BJ) single point in our DFT code, with a search for lower electronic states, 2 runs (101 to 114 atoms): 14 to 16 s each on one H200.", "ωB97M-V single point in our DFT code, with a search for lower electronic states, 2 runs (101 to 114 atoms): 30 to 32 s each on one H200.", "rev-vdW-DF2 single points on 3 structures in our DFT code, with a search for lower electronic states, 2 runs (114 atoms): 163 to 185 s each on 16 vCPUs (AMD EPYC, Intel Xeon).", "optB88-vdW single points on 3 structures in our DFT code, with a search for lower electronic states, 2 runs (114 atoms): 104 to 156 s each on 16 vCPUs (AMD EPYC).", "HSE06-D3(BJ) single points on 3 structures in our DFT code, with a search for lower electronic states, 2 runs (114 atoms): 39 s each on one H200.", "ωB97M-V single points on 3 structures in our DFT code, with a search for lower electronic states (114 atoms): 110 s on one H200.", "ωB97M-V single points on 3 structures in our DFT code, with a search for lower electronic states (114 atoms): 93 s on one H100.", "r²SCAN+rVV10 force constants by finite differences in our DFT code, 11 runs (101 to 114 atoms): 94 to 683 s each on 16 vCPUs (AMD EPYC).", "r²SCAN+rVV10 force constants by finite differences in our DFT code (13 atoms): 413 s on 8 vCPUs (AMD EPYC)."]}